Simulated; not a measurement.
{"fragment": "AlCp", "formula": "AlC5H5", "abbreviations": {"Cp": "cyclopentadienyl, C5H5"}, "face": "NiAl(100)", "about": "Part of a network of reactions for the thermal atomic layer deposition of NiAl on itself. The slab was cut from the crystal at rev-vdW-DF2's lattice (a = 2.881 Å), and is 8.6 Å thick, with its lowest 57% of atoms held and Al outermost. In rev-vdW-DF2 its surface energy is 26% above that of the lowest face that was tried, (110), at chemical potentials midway between those of the film's equilibria with its two neighbouring solids. In rev-vdW-DF2's tests of this slab with Cl, CO and an adatom, a finer k-mesh than the energies' moved an energy of adsorption by up to 0.02 eV (1.4%), a wider cell (where the site was the same) by 0.007 eV (0.4%), and more held layers by 0.03 eV (1.9%), where the percentages are of those energies' mean size.", "method": "Plane-wave PAW DFT. rev-vdW-DF2 made the structures and vibrations, from starts that learned potentials proposed, and r²SCAN+rVV10, optB88-vdW and RPBE are single points on those structures. optB88-vdW is close kin to rev-vdW-DF2, so their agreement shows little, and RPBE has no dispersion, so it binds large fragments too weakly. A star marks what is adsorbed. Each fragment is alone in its cell on a clean face, where a film that grows is crowded and rough. Energies are electronic, with no zero-point energy unless they say so. The slab is Al48Ni36, with its lowest 48 atoms held, in a cell of 1.00 nm² by 25 Å, with a dipole correction. Its k-mesh is 2×2 shifted for structures and 3×3 shifted for energies, which are extrapolated from a Gaussian smearing of 0.2 eV. Each energy had a search for lower electronic states. rev-vdW-DF2's also tested for a magnet, and the other methods have spin only where it found one. Free molecules and solids were relaxed in rev-vdW-DF2 too, in cells and meshes of their own, and each method has one cutoff for them and the slab. Atoms count as bonded within 1.22 times the sum of their covalent radii plus 0.1 Å, and hollows of different stacking aren't told apart. Wavenumbers are with the slab held still, so by the reduced mass the stretch of a bond to one of its atoms is too low, by up to about half where that atom is much the lighter.", "search": "The learned potential PET-MAD relaxed 112 starts, which were made by docking it at random sites. It then tried 96 changes to the lowest. Another learned potential relaxed 144 more starts. DFT relaxed 4 of the proposed structures. Its state came from none of those searches' starts, but from a second search or a saddle's descent.", "known_errors": ["Against 9 binding energies of H, O and small molecules on Ru, Rh and Ir, derived from measurements, the mean absolute error was 0.33 eV (29% of the mean size) in rev-vdW-DF2, 0.49 (43%) in r²SCAN+rVV10, 0.33 (29%) in optB88-vdW and 0.29 (25%) in RPBE. In rev-vdW-DF2, all of them were too strong. RPBE's error is mostly that of NH₃ and two alkanes, which it binds too weakly or not at all. In rev-vdW-DF2, 7 differences between them of over 0.2 eV (0.61 on average) were 25% off, and 100% had the right sign. So rev-vdW-DF2 missed our pass mark (0.2 eV and 25%, with differences under 50% off and 85% right in sign). Trends between faces are barely tested. No measured case had a halogen, a precursor or a large ligand, or was on Mo or a compound.", "In all 26 whole reactions that were checked against tabulated enthalpies (of metal halides, carbonyls and RuO₄), all four methods put the way from the gaseous precursor to the film too far uphill, by a mean 1.6 to 1.9 eV a molecule (47% to 57% of the mean size). Their spread doesn't show this error, and how it's shared among the steps is unknown.", "A random 75 early fragments were searched again, about three times as hard and from another seed. In rev-vdW-DF2 that found a state over 0.1 eV lower (3% of a mean formation energy) in 6 of them, by at most 0.8 eV. The larger ones among them had had about 50 to 65 starts on PET-MAD, where later ones have 112."], "first_starts_that_became_something_else_on_PET-MAD": {"Al* + (Cp)*": 1, "Al(cyclo[CCHCHCHCH])* + H*": 1}, "adsorption_energy_eV": {"reaction": "AlCp(g) → Al(Cp)*", "rev-vdW-DF2": -2.57, "r²SCAN+rVV10": -2.79, "optB88-vdW": -2.61, "RPBE": -1.37, "range": "1.42 eV, 61% of their mean size (0.22 eV without RPBE)", "signs": "agree"}, "formation_energy_eV": {"reaction": "Al(solid) + 5 CH4(g) → Al(Cp)* + 7.5 H2(g)", "rev-vdW-DF2": 4.15, "r²SCAN+rVV10": 4.96, "optB88-vdW": 3.98, "RPBE": 5.85, "range": "1.87 eV, 39% of their mean size (0.98 eV without RPBE)", "signs": "agree"}, "desorption": {"about": "Whole, by detailed balance with an ideal gas, assuming that every collision sticks with no barrier, on 15 sites a nm². It may react sooner. The adsorbate's atoms vibrate harmonically on a rigid slab, with imaginary modes and those under 50 cm⁻¹ raised to that, which understates the entropy of what is loosely bound.", "°C": [200, 300, 400], "rev-vdW-DF2_zero_point_change_on_adsorbing_eV": -0.06, "free_energy_of_adsorption_at_10_Pa_eV": {"rev-vdW-DF2": [-1.24, -0.95, -0.67], "r²SCAN+rVV10": [-1.46, -1.17, -0.89], "optB88-vdW": [-1.28, -0.99, -0.7], "RPBE": [-0.04, 0.24, 0.53]}, "log10_rate_constant_per_s": {"rev-vdW-DF2": [-9.3, -4.5, -1.2], "r²SCAN+rVV10": [-11.6, -6.4, -2.8], "optB88-vdW": [-9.7, -4.8, -1.4], "RPBE": [3.5, 6.0, 7.8], "range": [15.1, 12.4, 10.6], "range_without_RPBE": [2.3, 1.9, 1.6]}}, "in_rev-vdW-DF2": {"bonded": "Al to 4 Al; C to 1 Al (×4)", "bonds_to_the_slab_Å": {"Al1–Al(s)": [2.58, 2.58, 3.04, 3.04], "C2–Al(s)": [2.04], "C4–Al(s)": [2.06], "C8–Al(s)": [2.06], "C10–Al(s)": [2.04]}, "own_bonds_Å": {"C2–C4": 1.56, "Al1–C6": 2.01, "C4–C6": 1.54, "C6–C8": 1.54, "C2–C10": 1.57, "C8–C10": 1.56}, "bader_charge_e": "not given, as its basins were doubtful", "work_function_eV": {"clean": 4.22, "with_it": 4.21}, "largest_move_of_a_slab_atom_Å": 0.15, "wavenumbers_cm-1": "146 164 182 205 217 243 375 414 481 534 625 660 690 786 833 860 883 915 931 973 978 991 1020 1119 1129 1176 1188 1208 2883 2896 2917 2946 2950", "poses_and_their_eV_above_it_on_the_structures_mesh": [["Al to 4 Al; C to 1 Al (×4)", 0.0], ["Al to 4 Al", 0.39], ["Al to 4 Al; C to 1 Al (×3)", 0.48]], "structure_Å": "Al1 0.00 0.00 1.89; C2 2.94 -2.90 1.88; H3 3.21 -3.54 2.74; C4 1.47 -2.41 1.99; H5 0.82 -3.12 2.54; C6 1.54 -1.03 2.65; H7 1.63 -1.09 3.76; C8 2.79 -0.42 1.99; H9 3.20 0.44 2.54; C10 3.81 -1.60 1.88; H11 4.50 -1.60 2.74; Al(s) 0.79 -2.29 0.05; Al(s) 0.01 1.85 0.08; Al(s) 2.42 0.15 0.05; Al(s) -1.70 -0.72 0.08; Al(s) 3.20 -3.86 0.10; Al(s) 4.79 -1.47 0.10"}, "notes_on_the_results": {"doubts": ["It has a ring that lies on the slab, and holds its Al by only one carbon, so it's well on the way to splitting."]}, "run_times": ["a search for a fragment's poses with the learned potential PET-MAD (95 atoms): 574 s on 16 vCPUs (Intel Xeon).", "relaxations with a learned potential, and not DFT (95 atoms): 25 s on one shared H100.", "rev-vdW-DF2 relaxation of a slab, 5 runs (84 to 95 atoms): 53 to 526 s each on 16 vCPUs (Intel Xeon).", "rev-vdW-DF2 single point on a slab, with a search for lower electronic states, 3 runs (84 to 95 atoms): 25 to 516 s each on 16 vCPUs (AMD EPYC, Intel Xeon).", "r²SCAN+rVV10 single point on a slab, with a search for lower electronic states, 2 runs (84 to 95 atoms): 214 to 232 s each on 16 vCPUs (Intel Xeon).", "optB88-vdW single point on a slab, with a search for lower electronic states, 2 runs (84 to 95 atoms): 37 to 108 s each on 16 vCPUs (AMD EPYC, Intel Xeon).", "RPBE single point on a slab, with a search for lower electronic states, 2 runs (84 to 95 atoms): 58 to 71 s each on 16 vCPUs (Intel Xeon).", "rev-vdW-DF2 force constants of an adsorbate by finite differences in the DFT code, 2 runs (95 atoms): 425 to 631 s each on 16 vCPUs (AMD EPYC, Intel Xeon)."]}